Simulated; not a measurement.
{"formula": "MnNi3", "space_group": "Pm-3m", "property": "Raman spectrum", "method": {"name": "harmonic modes at Γ, from force constants by displacements in r²SCAN", "program": "The DFT code, with our own scripts for the modes and their symmetries", "known_error": "In our tests on 8 metals, half of 23 measured Raman lines were met within 2.1%, but three were 13 to 15% off."}, "notes": ["Scattering by magnons is left out.", "The k-points can move a metal's low modes far: in our tests a denser mesh raised one by half in one metal, and made a large imaginary one real in another.", "The remaining notes are on the crystal's structure and ground state.", "r²SCAN can give a metal moments that are too large, or that the real one lacks, and can choose the wrong order."], "values": {"lines_allowed_by_symmetry": 0, "strongest_line_cm-1": null, "strongest_line_percent_of_area": null, "strongest_line_efficiency_1e-9_per_cm_per_sr": 0, "total_efficiency_1e-9_per_cm_per_sr": 0, "lines": [], "optical_modes_by_where_symmetry_allows_them": {"infrared": "2T1u", "neither Raman nor infrared": "T2u"}}, "structure": {"cell": {"a": 3.549}, "sites": [["Mn", "1a", 0, 0, 0], ["Ni", "3c", 0, 0.5, 0.5]], "relaxed_in": "r²SCAN", "starting_structure": "a measured one from the Crystallography Open Database"}, "ground_state": {"method": "r²SCAN", "program": "dft", "energy_above_hull_meV_per_atom": 0, "magnetic_order": "ferromagnetic"}, "notes_on_the_results": {"notes": ["There is no first-order Raman line. Weaker scattering by pairs of phonons isn't calculated.", "A separate calculation of its harmonic spectrum, by frozen waves, found no imaginary mode at its own wavevectors."]}, "run_times": {"this_property": ["r²SCAN finite-difference Γ-point phonons with their ground state (4 atoms, 4,394 k-points, spin-polarised): 3.7 min on 16 vCPUs (AMD EPYC)."]}}